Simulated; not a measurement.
{"material": "amorphous Si₆₃Ba₂₀B₁₇ oxide", "family": "silicate glasses and oxynitrides", "design": {"base": "Si", "second": "Ba", "second_percent": 20, "third": "B", "third_percent": 17, "fourth": null, "fourth_percent": 0, "nitrogen": 0}, "nominal_atomic_percent": {"B": 6.26, "Ba": 7.37, "O": 63.17, "Si": 23.2}, "method": "One cell of this glass, which learned potentials quenched from the melt and DFT then relaxed. One cell's values scatter about the glass's. Springs kept the hot anions from pairing. So fast a quench leaves more disorder than a real glass has, and the composition may really crystallise or unmix. VASP then calculated the cells in r²SCAN+rVV10 at one k-point, without spin. A learned potential proposes how the ions follow a strain or a field, and directions in which it slides are pinned. That can leave one cell's modulus a fifth too high. The moduli are Voigt's averages, an upper bound. Neighbours are counted within 1.32 times the cation's usual distance to its three nearest anions, and their means are over the cations. The mean bond length averages each kind of bond's median. The formation energy is from the elements' crystals and molecules, with no correction. The electrons' responses are plain r²SCAN's. The spectrum is of independent electrons on a finer mesh, with the empty bands raised by HSE06's shift. Tauc's line is fitted where α is 30,000 to 200,000 per cm, and no gap is given where it ends well below the cells' lowest transitions. The index is at 633 nm, from ε∞ in a finite field, with that spectrum's dispersion.", "check_against_measurements": {"summary": "Against measurements on dense films and bulk glasses of oxides and oxynitrides, this method's mean error, and its root-mean-square error in a change, were: density 1% low and 5% (45 cases); Young's modulus 18% low and 21% (29 cases); index 1% high and 3% (34 cases); dielectric constant κ 3% low and 37% (76 cases); Tauc gap 13% low and 23% (31 cases, and 1 with no value). Over amorphous materials of all sorts, they were 1% high and 2% for 50 bond lengths, and 1% high and 13% for 53 coordination numbers. No formation energy or thermal conductivity was compared.", "properties": {"density": {"bar": "met", "least_change_taken_as_resolved": "12%"}, "Young's modulus": {"bar": "missed, with an error in a change of 21% (23% among films), against a bar of 11% and 64% for predicting no change", "least_change_taken_as_resolved": "26%"}, "refractive index": {"bar": "missed, with an error in a change of 4.1% among films, against a bar of 3.5% and 19% for predicting no change", "least_change_taken_as_resolved": "7%"}, "dielectric constant κ": {"bar": "missed, with an error in a change of 37% (45% among films), against a bar of 15% and 90% for predicting no change", "least_change_taken_as_resolved": "57%"}, "Tauc gap": {"bar": "missed, with an error in a change of 23%, against a bar of 9% and 39% for predicting no change", "least_change_taken_as_resolved": "26%"}, "mean bond length": {"bar": "missed, with an error in a change of 2.7% among films, against a bar of 2% and 22% for predicting no change", "least_change_taken_as_resolved": "4%"}, "mean coordination number": {"bar": "missed, with an error in a change of 13% (15% among films), against a bar of 10% and 69% for predicting no change", "least_change_taken_as_resolved": "17%"}}}, "atoms_in_the_cell": {"B": 6, "Ba": 8, "O": 63, "Si": 23}, "density_g_per_cm3": 3.101, "youngs_modulus_gpa": 42.592, "mean_coordination": 4.568, "mean_bond_length_angstrom": 2.005, "formation_energy_ev_per_atom": -2.999, "bulk_modulus_gpa": 37.67, "shear_modulus_gpa": 16.237, "failures": [], "structure_from_the_learned_potential": {"cubic_cell_side_angstrom": 11.502, "positions_angstrom": {"B": [[8.403, 2.359, 3.826], [8.84, 9.315, 6.713], [10.835, 1.618, 9.556], [11.37, 6.274, 4.408], [5.244, 5.022, 2.74], [2.387, 4.229, 11.493]], "Ba": [[10.518, 6.898, 10.311], [7.902, 1.443, 0.201], [8.681, 5.608, 1.934], [2.31, 5.993, 8.424], [3.655, 0.15, 2.579], [7.656, 10.777, 4.146], [6.473, 6.982, 5.549], [0.047, 2.579, 3.279]], "O": [[7.047, 3.433, 10.779], [8.872, 1.528, 2.922], [0.242, 9.707, 9.014], [4.931, 0.296, 7.546], [7.196, 7.921, 3.233], [0.799, 1.409, 9.707], [2.574, 2.679, 2.808], [4.024, 4.91, 3.355], [1.564, 7.119, 10.699], [0.636, 8.99, 3.286], [4.027, 7.313, 11.459], [5.17, 1.629, 0.934], [10.428, 10.624, 4.36], [10.496, 5.259, 4.253], [2.641, 3.579, 5.324], [8.074, 9.712, 1.415], [0.766, 10.868, 11.292], [10.342, 2.662, 10.471], [10.469, 10.384, 1.843], [5.721, 9.969, 2.436], [3.415, 3.395, 11.154], [5.846, 5.811, 10.478], [1.924, 8.47, 7.191], [5.507, 5.677, 1.604], [7.174, 2.072, 4.469], [11.005, 3.727, 6.088], [7.13, 4.827, 8.458], [10.167, 0.325, 9.914], [11.263, 7.204, 5.412], [9.914, 7.713, 1.351], [8.438, 5.686, 10.731], [3.85, 9.874, 5.993], [2.358, 7.706, 1.842], [8.971, 3.572, 4.18], [4.852, 1.661, 9.799], [10.906, 1.215, 5.801], [4.089, 7.204, 6.6], [9.161, 5.884, 6.243], [3.943, 2.755, 7.544], [10.639, 4.043, 1.226], [2.621, 5.296, 0.792], [2.723, 8.086, 4.508], [6.559, 2.301, 7.863], [1.351, 2.468, 7.248], [6.242, 4.135, 6.011], [10.473, 1.985, 8.229], [9.355, 10.639, 6.668], [3.006, 0.904, 5.918], [7.639, 9.101, 6.21], [1.063, 0.103, 3.07], [9.673, 8.323, 7.231], [8.629, 3.499, 6.638], [6.454, 7.862, 0.665], [9.985, 9.487, 10.969], [1.135, 4.092, 10.889], [0.911, 6.371, 3.528], [2.916, 0.849, 11.4], [6.346, 4.459, 3.421], [2.522, 10.836, 8.061], [0.51, 10.467, 6.484], [0.617, 1.911, 0.722], [4.736, 2.588, 4.329], [11.298, 6.337, 7.902]], "Si": [[9.612, 9.233, 1.082], [5.081, 1.775, 8.231], [6.144, 3.313, 4.607], [3.583, 11.203, 6.881], [10.685, 11.113, 5.88], [5.453, 6.663, 0.273], [2.749, 2.429, 6.478], [10.365, 6.917, 6.757], [7.193, 4.878, 10.151], [11.501, 10.45, 3.088], [9.597, 4.397, 5.54], [1.25, 9.855, 7.768], [3.406, 3.467, 3.859], [3.162, 8.356, 6.051], [1.319, 0.891, 11.145], [2.527, 6.898, 0.434], [11.365, 3.255, 0.068], [11.262, 2.37, 6.93], [4.17, 1.946, 11.259], [6.744, 8.822, 1.968], [7.209, 3.692, 7.326], [11.036, 10.518, 10.276], [1.676, 7.785, 3.296]]}}, "structure_relaxed_by_dft": {"cubic_cell_side_angstrom": 11.469, "positions_angstrom": {"B": [[8.386, 2.365, 3.787], [8.81, 9.301, 6.692], [10.795, 1.622, 9.534], [11.344, 6.27, 4.394], [5.229, 5.015, 2.716], [2.392, 4.221, 0.014]], "Ba": [[10.487, 6.83, 10.317], [7.891, 1.379, 0.188], [8.638, 5.588, 1.957], [2.302, 5.976, 8.385], [3.634, 0.124, 2.571], [7.619, 10.778, 4.129], [6.47, 6.948, 5.552], [0.063, 2.6, 3.276]], "O": [[7.007, 3.385, 10.742], [8.864, 1.545, 2.873], [0.224, 9.665, 8.981], [4.924, 0.293, 7.531], [7.185, 7.821, 3.202], [0.797, 1.407, 9.682], [2.586, 2.667, 2.756], [4.012, 4.905, 3.345], [1.549, 7.116, 10.656], [0.621, 8.972, 3.281], [4.012, 7.301, 11.401], [5.178, 1.587, 0.954], [10.379, 10.598, 4.349], [10.465, 5.257, 4.23], [2.615, 3.554, 5.284], [8.047, 9.676, 1.426], [0.763, 10.826, 11.256], [10.303, 2.666, 10.452], [10.433, 10.371, 1.831], [5.706, 9.908, 2.467], [3.435, 3.395, 11.175], [5.818, 5.78, 10.424], [1.909, 8.435, 7.162], [5.486, 5.664, 1.578], [7.162, 2.06, 4.438], [10.987, 3.747, 6.07], [7.136, 4.809, 8.44], [10.126, 0.322, 9.896], [11.233, 7.194, 5.406], [9.902, 7.686, 1.376], [8.392, 5.65, 10.752], [3.854, 9.83, 5.995], [2.363, 7.721, 1.826], [8.935, 3.583, 4.151], [4.831, 1.663, 9.777], [10.857, 1.235, 5.775], [4.065, 7.144, 6.582], [9.12, 5.879, 6.213], [3.939, 2.754, 7.509], [10.632, 4.072, 1.229], [2.598, 5.303, 0.809], [2.73, 8.077, 4.483], [6.554, 2.286, 7.832], [1.345, 2.455, 7.231], [6.237, 4.124, 5.993], [10.431, 1.996, 8.21], [9.326, 10.628, 6.671], [2.996, 0.889, 5.898], [7.619, 9.086, 6.157], [1.051, 0.122, 3.067], [9.637, 8.309, 7.223], [8.623, 3.475, 6.606], [6.428, 7.854, 0.639], [9.941, 9.443, 10.938], [1.149, 4.073, 10.853], [0.923, 6.363, 3.518], [2.91, 0.85, 11.382], [6.332, 4.441, 3.393], [2.51, 10.796, 8.051], [0.511, 10.452, 6.456], [0.608, 1.907, 0.728], [4.723, 2.58, 4.314], [11.249, 6.308, 7.897]], "Si": [[9.585, 9.202, 1.088], [5.074, 1.774, 8.211], [6.133, 3.305, 4.587], [3.576, 11.162, 6.873], [10.645, 11.098, 5.865], [5.438, 6.645, 0.248], [2.739, 2.417, 6.453], [10.327, 6.905, 6.75], [7.166, 4.838, 10.133], [11.455, 10.433, 3.084], [9.573, 4.399, 5.51], [1.238, 9.82, 7.741], [3.396, 3.454, 3.828], [3.155, 8.317, 6.034], [1.316, 0.885, 11.123], [2.516, 6.9, 0.425], [11.337, 3.261, 0.074], [11.221, 2.382, 6.909], [4.176, 1.938, 11.249], [6.728, 8.767, 1.972], [7.209, 3.677, 7.305], [10.994, 10.471, 10.244], [1.677, 7.781, 3.279]]}}, "run_times": ["melt and quench on the learned potential PET-MAD-S 1.6 (with VASP's single points, to correct its pressure), 6 runs (98 to 100 atoms): 5,695 to 7,549 s each on 4 vCPUs (AMD EPYC).", "r²SCAN+rVV10 relaxation in VASP, 6 runs (98 to 100 atoms): 329 to 1,218 s each on 16 vCPUs (AMD EPYC).", "r²SCAN response to a field in VASP, 4 runs (98 to 100 atoms): 1,124 to 1,907 s each on 16 vCPUs (AMD EPYC).", "r²SCAN+rVV10 force constants in VASP, 4 runs (98 to 100 atoms): 435 to 753 s each on 16 vCPUs (AMD EPYC).", "r²SCAN+rVV10 elastic constants in VASP, 6 runs (98 to 100 atoms): 749 to 1,090 s each on 16 vCPUs (AMD EPYC).", "HSE06 levels in VASP, 4 runs (98 to 100 atoms): 132 to 220 s each on 16 vCPUs (AMD EPYC, Intel Xeon).", "r²SCAN optical spectrum in VASP, 4 runs (98 to 100 atoms): 333 to 1,014 s each on 16 vCPUs (AMD EPYC, Intel Xeon)."]}